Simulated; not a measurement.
{"formula": "La2Pd3AuGe4", "space_group": "P-4m2", "property": "optical response and colour of a metal", "method": {"name": "r²SCAN", "program": "dft", "known_error": "In our tests on 21 metals, its reflectance near 633 nm missed the measured one by 4 percentage points in the median, but by 19 to 28 in copper, TiN and AuAl₂, and in an earlier test by 38 in VN."}, "notes": ["The spectrum is that of independent particles, without local fields or spin–orbit coupling. The free electrons' damping isn't calculated, but taken as 0.1 eV. The transitions between bands are smeared by 0.1 eV, and their lifetimes, which would smooth peaks and dips, are left out.", "A reflectance is a flat surface's at normal incidence, and the colour is that of its mirror reflection in daylight. They and ε are means over polarisations. The film is free-standing and has that mean ε, and the sunlight is AM1.5G. The sphere is far smaller than the wavelength, and a value for a range is a mean over photon energy. The dip is the lowest clear local minimum from 390 to 750 nm, and its place is only rough.", "r²SCAN misplaces the f levels of La, so the transitions from or to them are unreliable.", "The lowest plasmon is taken as the first energy at which ε₁ rises through zero with an ε₂ under 2, or under 5 if that zero is sharp. The strongest peak of energy loss can lie far higher. Over 8 eV ε₁ often grazes zero, so the plasmon can be many eV wide, and another zero could have counted. Its energy hasn't been tested against measurement."], "structure": {"cell": {"a": 4.408, "c": 10.187}, "sites": [["La", "2g", 0, 0.5, 0.2537], ["Pd", "1a", 0, 0, 0], ["Pd", "2g", 0, 0.5, 0.6207], ["Au", "1b", 0.5, 0.5, 0], ["Ge", "1c", 0.5, 0.5, 0.5], ["Ge", "1d", 0, 0, 0.5], ["Ge", "2g", 0, 0.5, 0.8642]], "relaxed_in": "r²SCAN", "starting_structure": "a calculated one from the Alexandria database"}, "values": {"unscreened_plasma_energy_of_free_electrons_eV": 4.79, "least_unscreened_plasma_energy_over_polarisations_eV": 3.82, "polarisation_of_plasmon_and_onset": "across c", "lowest_plasmon_eV": 12.7, "interband_onset_eV": null, "reflectance_percent": {"450 nm": 42, "550 nm": 49, "633 nm": 48, "650 nm": 50}, "permittivity_at_633_nm": {"ε1": -1.1, "ε2": 12}, "dip_in_reflectance": {"wavelength_nm": 390, "reflectance_percent": 35}, "interband_ε2": {"0.5 eV": 57, "0.75 eV": 34, "1 eV": 24, "1.25 eV": 20, "1.5 eV": 17, "2 eV": 12, "3 eV": 8.0, "5 eV": 7.5}, "plasmonic_quality_−ε1/ε2_at_633_nm": 0.09, "colour_CIELAB": {"L*": 75, "a*": -4, "b*": 6, "C*": 8}, "sunlight_absorbed_by_an_opaque_piece_percent": 42, "daylight_through_a_10_nm_film_percent": 33, "width_of_hyperbolic_range_eV": 0.0, "absorption_of_a_small_sphere_in_water_um2_per_um3": {"400 to 700 nm": 23, "700 to 1350 nm": 7.0}, "mean_interband_ε2_from_800_to_2500_nm": 27}, "ground_state": {"method": "r²SCAN", "program": "dft", "energy_above_hull_meV_per_atom": 3, "magnetic_order": "none"}, "notes_on_the_results": {"notes": ["The free electrons' plasma energy is 4.79 eV (5.2 across c and 3.8 along c). The plasmon is given for light polarised across c, where the crystal conducts best. That polarisation's ε₁ first rises through zero at 1.97 eV, but with an ε₂ of 14 that is too damped to count as a plasmon. The lowest zero that is sharp, or has little loss, is the plasmon at 12.70 eV.", "Up to 8 eV, the mean ε₂ of the transitions between bands has a local peak of 10 at 3.7 eV. For light polarised across c, the ε₂ of the transitions between bands is already over 1 at 0.3 eV, the lowest energy that is looked at, so no onset is given. A clear window, in which it stays under 1 just above the plasmon, is looked for only where the plasmon lies under 5 eV.", "The absorption of a small sphere of it in water has no strong, clear peak between 0.5 and 5 eV, but rises to 55 μm² per μm³ by 5 eV. The sphere's plasmon needs ε₁ near −3.5 and a small ε₂.", "From 2.13 eV to 2.99 eV, ε₁ is negative for one polarisation and positive for another, and that is the widest of several such stretches. But to count as hyperbolic it has to be larger in size than ε₂ in both, and no such range is 0.05 eV wide. Within that stretch it comes nearest at 2.74 eV, where ε is −2.1 + 8.8i across c and 2.2 + 9.2i along c."]}, "run_times": {"this_property": ["r²SCAN single point with independent-particle optics (10 atoms, 294 k-points, 147-point k-mesh for the optics, 175 bands, k·p interpolation between the k-points): 2.0 min on 4 vCPUs (AMD EPYC)."]}}